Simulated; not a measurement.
{"formula": "NiO", "space_group": "Fm-3m", "property": "sound speeds, the Debye temperature, and rough estimates of the thermal conductivity", "method": {"name": "Christoffel's equation for sound, starting from the crystal as relaxed in optB86b-vdW", "program": "VASP 6.6.1", "run_in": "optB86b-vdW", "by_quantity": ["Debye temperature, longitudinal speed of sound, transverse speed of sound: optB86b-vdW, from the elastic constants"], "in_general": "The elastic constants, from strained cells in the ground state's own method, give the speeds and the Debye temperature. Cahill's model gives the conductivity of a glass, and Slack's formula a rough one for the crystal, with no scattering calculated and the anharmonicity guessed from Poisson's ratio. In our test on 51 measured crystals, with r²SCAN's elastic constants, Slack's was typically off by a factor of 2.6, either way. The ground state's own program gives the stresses. Our own scripts fit the elastic constants to them, and apply the published formulas."}, "values": {"longitudinal_sound_speed_of_a_polycrystal_in_km/s": 6.72, "shear_sound_speed_of_a_polycrystal_in_km/s": 3.36, "Debye_mean_of_the_sound_speeds_in_km/s": 3.72, "highest_sound_speed_in_any_direction_in_km/s": 7.36, "lowest_sound_speed_in_any_direction_in_km/s": 2.86, "acoustic_impedance_of_a_polycrystal_in_MRayl": 46.4, "Debye_temperature_from_the_elastic_constants_in_K": 533, "least_lattice_thermal_conductivity_at_300_K_by_Cahill's_model_in_W/(m_K)": 1.37, "lattice_thermal_conductivity_at_300_K_by_Slack's_formula_in_W/(m_K)": 18.7}, "structure": {"cell": {"a": 4.158}, "sites": [["Ni", "4a", 0, 0, 0], ["O", "4b", 0.5, 0.5, 0.5]], "relaxed_in": "optB86b-vdW", "starting_structure": "a measured one from the Crystallography Open Database"}, "notes_on_the_results": {"notes": ["Sound, from the elastic constants by VASP's optB86b-vdW: in a polycrystal 6.72 km/s lengthwise and 3.36 in shear, from a bulk modulus of 208 GPa, a shear modulus of 78.0 GPa and a density of 6.90 g/cm³. Its acoustic impedance is 46.4 MRayl.", "The three waves' speeds in km/s are 7.36, 2.86 and 2.86 along a. Over all directions they range from 2.86 to 7.36.", "Debye temperature: 533 K, from a mean speed of 3.72 km/s, which is over the single crystal's directions and weights the slowest waves most.", "Cahill's model gives 1.37 W/(m K) at 300 K for the conductivity that its lattice would have as a glass, which is roughly the least that it could have.", "Slack's formula gives 19 W/(m K) at 300 K, for 2 atoms in the primitive cell and a Grüneisen parameter of 2.00, which is only guessed from Poisson's ratio, 0.33. No scattering of phonons was calculated."]}, "run_times": {"this_calculation": ["The learned potential PET-OMat, finite-difference Hessian to precondition DFT's relaxation, 5 runs (4 atoms): 1 s each on 4 vCPUs (AMD EPYC), summing to 5 s.", "VASP, optB86b-vdW relaxation in a fixed cell for the elastic constants, 5 runs (4 atoms, 1,372 k-points, spin-polarised, 1 step): 66 s to 2.6 min each on 16 vCPUs, summing to 11 min.", "Together these used 2.9 vCPU-hours."]}}